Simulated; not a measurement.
{"material": "Nb3Pt", "space_group": "Pm-3n (223)", "method": "Plane-wave PAW DFT in our DFT code, on a perfect, fully ordered crystal, which may really be disordered, or stable only at another pressure or temperature. The main method, r²SCAN, relaxed it at 0 K within its space group, and searched its primitive cell for a lower electronic or magnetic state. Its Fermi surface is in r²SCAN, PBEsol, LAK (the meta-GGA of Lebeda, Aschebrock and Kümmel), HSE06 and r²SCAN with spin–orbit coupling, all from that structure and any moments, with no further search. Spin–orbit coupling is left out unless it's named. The interpolated bands were cut into sheets at a row of energies, for a thermal mean at 295 K, and Chambers's formula was summed over the electrons' semiclassical orbits on them, without magnetic breakdown. Except in any section on phonons, the scattering isn't calculated. Every state is assumed to have either the same mean free path λ or the same relaxation time, whose size then cancels from the weak-field Hall coefficient. In r²SCAN, PBEsol, LAK, HSE06 and r²SCAN with spin–orbit coupling the sheets are the program's coarser ones, since the run with the usual ones failed. The Hall tensors for assumed scattering in r²SCAN, PBEsol, LAK, HSE06 and r²SCAN with spin–orbit coupling, at 295 K, and any bands' parts of them, come instead from further runs, in which our own code summed the weak-field limit of Chambers's formula over the sheets' triangles, with no orbits. Those sheets were cut at the usual accuracy. In r²SCAN with spin–orbit coupling that sum took a denser row of energies, since its terms change sharply with energy.", "definitions": "The Hall tensor R is that of E = (R B) × J, and is negative for electrons. Its mean is a third of its trace. The Hall density is 1/|eR|, from that mean, and counts the carriers only for a single round pocket. ρλ is the resistivity times an equal path, and its mean is that of the mean conductivity. The Hall mobility is the size of the mean R over the mean resistivity, so in an anisotropic metal it mixes directions. It's left out where the anisotropy is extreme, or puts it above the mobility for every choice of axes. The ballistic conductance is per area of the named plane. x lies along a, y in the plane of a and b, and z at right angles to both.", "tests": "Our tests, as shares of a Hall tensor's largest component (or of 0.5e-10 m³/C, if that is more), for assumed scattering: in the main method, finer meshes and sheets moved about 4,000 metals' tensors at 0 K by a median 0.3%, about one in 100 by over 10%, and the worst by 56%. Our own sum over the triangles stands in for the orbits where the usual sheets failed, where ρλ differs over tenfold between directions, or where the tensors at 0 and 295 K lie very far apart. In PBEsol, VASP with BoltzTraP2 repeated 131 cells of up to 8 atoms within a median 2.5% for equal paths and 5% for equal times, though a tenth were over about 20% off, and the worst 73%. The finer settings moved the mean transverse magnetoresistance at 100 T nm by a median 0.3% of itself and up to 20%, where it's over 0.001%. HSE06's k-mesh is twice as coarse as the others', and neither it nor the phonons' meshes were tested.", "lab_check": "Our Hall coefficients missed their lab check, which was fixed beforehand for equal paths. In 15 nonmagnetic compounds at room temperature, two of them silicides and none an aluminide, the main method's differed from the measured ones by a median 59%, with one sign wrong, and 5 of 14 elements' signs were wrong too. For equal times the compounds' differed by 57%, with no sign wrong. With the phonons' own scattering they differed by 39%, with no sign wrong, in the 14 that gave a value. Most of the measurements are of films or were read off figures, and three doubtful ones were left out. Other studies of three of our worst misses, which we looked for only afterwards, differ from those used by up to tenfold and lie nearer to ours, so these figures may overstate our errors up to twofold.", "series": ["The Nb–Pt system: Hall coefficients", "Crystals in Pm-3n with 6 Nb and 2 X in the primitive cell: Hall coefficients"], "doubts": ["Some of these results are doubtful; see the notes after them."], "with_the_phonons'_scattering": {"method": "The linearised Boltzmann equation was solved at 295 K, at each functional's own 0 K lattice and without spin–orbit coupling, with harmonic phonons and their couplings from density-functional perturbation theory. It leaves out thermal expansion, anharmonicity, defects and all other scattering. The mean free path is ρλ over the resistivity, averaged over three axes.", "no_result": {"r²SCAN": "Its harmonic phonons have imaginary modes, of up to 4.3i meV, beside which the scattering has no converged value."}}, "Hall_coefficient_at_295_K_for_assumed_scattering_1e-10_m3_C": {"r²SCAN": {"equal_mean_free_paths": -1.57, "equal_relaxation_times": 3.35}, "PBEsol": {"equal_mean_free_paths": -1.92, "equal_relaxation_times": 2.69}, "LAK": {"equal_mean_free_paths": -0.984, "equal_relaxation_times": 2.89}, "HSE06": {"equal_mean_free_paths": -0.01, "equal_relaxation_times": 3.87}, "r²SCAN with spin–orbit coupling": {"equal_mean_free_paths": 0.312, "equal_relaxation_times": 6.35}}, "its_mean_for_equal_paths": {"sign": "The methods disagree on its sign.", "range_across_methods_1e-10_m3_C": 2.23, "as_percent_of_their_mean_size": 230.0, "equal_times_give_the_opposite_sign_in": ["r²SCAN", "PBEsol", "LAK"]}, "from_that_mean": {"r²SCAN with spin–orbit coupling": {"sign": "as of holes", "Hall_density_1e22_per_cm3": 20.0, "Hall_density_per_atom": 3.46, "Hall_mobility_for_each_nm_of_path_cm2_V_s": 0.171}}, "by_band_in_r²SCAN_for_equal_paths": {"about": "The bands near the Fermi level, upwards in energy, but for those with next to no part. Two that a screw axis sticks together on a face of the zone count as one.", "bands": [{"percent_of_the_conductivity": 4.5, "part_of_the_mean_Hall_coefficient_1e-10_m3_C": 0.972}, {"percent_of_the_conductivity": 35.4, "part_of_the_mean_Hall_coefficient_1e-10_m3_C": 1.58}, {"percent_of_the_conductivity": 48.0, "part_of_the_mean_Hall_coefficient_1e-10_m3_C": -2.16}, {"percent_of_the_conductivity": 9.3, "part_of_the_mean_Hall_coefficient_1e-10_m3_C": -1.46}, {"percent_of_the_conductivity": 2.7, "part_of_the_mean_Hall_coefficient_1e-10_m3_C": -0.501}, {"percent_of_the_conductivity": 0.0, "part_of_the_mean_Hall_coefficient_1e-10_m3_C": -0.005}]}, "magnetoresistance": {"about": "The rise of the resistivity in a field, in % and to no finer than 0.001, for equal paths. It depends only on the field times the path. A mean is over fields and currents along x, y and z. These values have no lab check.", "transverse_mean": {"r²SCAN": {"100 T nm": 4.0, "1000 T nm": 89.0}, "PBEsol": {"100 T nm": 4.2, "1000 T nm": 81.0}, "LAK": {"100 T nm": 3.4, "1000 T nm": 88.0}, "HSE06": {"100 T nm": 2.8, "1000 T nm": 84.0}, "r²SCAN with spin–orbit coupling": {"100 T nm": 2.9, "1000 T nm": 83.0}}, "longitudinal_mean": {"r²SCAN": {"100 T nm": 1.5, "1000 T nm": 23.0}, "PBEsol": {"100 T nm": 1.6, "1000 T nm": 24.0}, "LAK": {"100 T nm": 1.4, "1000 T nm": 23.0}, "HSE06": {"100 T nm": 1.2, "1000 T nm": 22.0}, "r²SCAN with spin–orbit coupling": {"100 T nm": 1.0, "1000 T nm": 17.0}}}, "Fermi_surface": {"r²SCAN": {"rho_lambda_1e-16_ohm_m2": 13.8, "mean_speed_1e5_m_s": 2.15, "ballistic_conductance_1e15_S_m2": {"(001)": 0.518, "(110)": 0.548, "(111)": 0.559}}, "PBEsol": {"rho_lambda_1e-16_ohm_m2": 13.7, "mean_speed_1e5_m_s": 2.12, "ballistic_conductance_1e15_S_m2": {"(001)": 0.518, "(110)": 0.55, "(111)": 0.561}}, "LAK": {"rho_lambda_1e-16_ohm_m2": 13.4, "mean_speed_1e5_m_s": 2.22, "ballistic_conductance_1e15_S_m2": {"(001)": 0.54, "(110)": 0.559, "(111)": 0.57}}, "HSE06": {"rho_lambda_1e-16_ohm_m2": 14.7, "mean_speed_1e5_m_s": 2.99, "ballistic_conductance_1e15_S_m2": {"(001)": 0.496, "(110)": 0.513, "(111)": 0.516}}, "r²SCAN with spin–orbit coupling": {"rho_lambda_1e-16_ohm_m2": 18.2, "mean_speed_1e5_m_s": 1.91, "ballistic_conductance_1e15_S_m2": {"(001)": 0.393, "(110)": 0.413, "(111)": 0.424}}}, "at_0_K": {"Hall_coefficient_1e-10_m3_C": {"r²SCAN": {"equal_mean_free_paths": -3.27, "equal_relaxation_times": 3.16}}, "largest_change_of_a_component_with_finer_meshes_and_sheets_in_r²SCAN": {"equal_mean_free_paths": {"1e-10_m3_C": 0.003, "percent_of_the_largest_component": 0.1}, "equal_relaxation_times": {"1e-10_m3_C": 0.009, "percent_of_the_largest_component": 0.3}}}, "copper_calculated_likewise": {"Hall_coefficient_at_295_K_1e-10_m3_C": {"with_the_phonons'_scattering": {"r²SCAN": -0.399, "PBEsol": -0.389, "RPBE": -0.477}, "equal_mean_free_paths": {"r²SCAN": -0.357, "PBEsol": -0.358, "LAK": -0.35, "HSE06": -0.375}, "equal_relaxation_times": {"r²SCAN": -0.452, "PBEsol": -0.453, "LAK": -0.444, "HSE06": -0.472}}, "transverse_magnetoresistance_at_100_T_nm_percent": {"r²SCAN": 0.027, "PBEsol": 0.027, "LAK": 0.027, "HSE06": 0.028}}, "structure_in_r²SCAN": {"conventional_cell": {"lengths_A": [5.1719, 5.1719, 5.1719], "angles_deg": [90.0, 90.0, 90.0]}, "primitive_vectors_A": [[5.1719, 0.0, 0.0], [0.0, 5.1719, 0.0], [0.0, 0.0, 5.1719]], "fractional_sites": [["Nb", 0.25, 0.0, 0.5], ["Nb", 0.75, 0.0, 0.5], ["Nb", 0.5, 0.25, 0.0], ["Nb", 0.5, 0.75, 0.0], ["Nb", 0.0, 0.5, 0.25], ["Nb", 0.0, 0.5, 0.75], ["Pt", 0.0, 0.0, 0.0], ["Pt", 0.5, 0.5, 0.5]]}, "notes_on_the_results": {"doubts": ["In HSE06 the program warned of a possible lower state, with a gap or unpaired spins, though true metals can get that warning too. None was searched for.", "Its lattice has imaginary harmonic phonons at 295 K in r²SCAN, of up to 4.3i meV. Whether the real crystal keeps this structure wasn't calculated. In r²SCAN the program warned that its phonons hadn't converged with their meshes.", "The mean Hall coefficient's sign depends on the scattering: r²SCAN's for equal paths is the opposite of that for equal times, and so may be wrong.", "In r²SCAN its bands' parts of the mean Hall coefficient for equal paths nearly cancel, so unequal scattering could change even its sign.", "In LAK and HSE06 the Hall tensor's terms change sharply with energy, which our row of energies may not resolve, so at 295 K it may be 10% off or more."]}, "run_times": ["r²SCAN relaxation of the crystal, with a search for lower electronic states, in our DFT code (8 atoms): 52 s on 32 vCPUs (AMD EPYC).", "r²SCAN Fermi sheets at 295 K, with their orbits in a magnetic field, in our DFT code, in which at least one calculation stopped for want of memory: 41 s on 16 vCPUs (AMD EPYC 9755).", "r²SCAN Fermi sheets at 295 K, with their orbits in a magnetic field, in our DFT code (8 atoms): 229 s on 16 vCPUs (Intel Xeon).", "r²SCAN Fermi sheets at 0 K, with their orbits in a magnetic field, in our DFT code, 2 runs (8 atoms): 42 to 66 s each on 16 vCPUs (AMD EPYC, AMD EPYC 9755).", "PBEsol Fermi sheets at 295 K, with their orbits in a magnetic field, in our DFT code, in which at least one calculation stopped for want of memory: 22 s on 16 vCPUs (AMD EPYC).", "PBEsol Fermi sheets at 295 K, with their orbits in a magnetic field, in our DFT code (8 atoms): 81 s on 16 vCPUs (Intel Xeon).", "LAK Fermi sheets at 295 K, with their orbits in a magnetic field, in our DFT code, in which at least one calculation stopped for want of memory: 52 s on 16 vCPUs (Intel Xeon).", "LAK Fermi sheets at 295 K, with their orbits in a magnetic field, in our DFT code (8 atoms): 117 s on 16 vCPUs (Intel Xeon).", "HSE06 Fermi sheets at 295 K, with their orbits in a magnetic field, in our DFT code, in which at least one calculation stopped for want of memory: 39 s on 16 vCPUs (AMD EPYC).", "HSE06 Fermi sheets at 295 K, with their orbits in a magnetic field, in our DFT code (8 atoms): 109 s on 16 vCPUs (Intel Xeon).", "r²SCAN with spin–orbit coupling Fermi sheets at 295 K, with their orbits in a magnetic field, in our DFT code, in which at least one calculation stopped for want of memory: 183 s on 16 vCPUs (Intel Xeon).", "r²SCAN with spin–orbit coupling Fermi sheets at 295 K, with their orbits in a magnetic field, in our DFT code (8 atoms): 75 s on 16 vCPUs (AMD EPYC 9755).", "r²SCAN phonons and their Hall coefficient, in our DFT code (8 atoms): 958 s on 32 vCPUs (AMD EPYC).", "r²SCAN Fermi sheets at 295 K, for the sum over their triangles, in our DFT code, in which at least one calculation stopped for want of memory: 31 s on 16 vCPUs (AMD EPYC).", "r²SCAN Fermi sheets at 295 K, for the sum over their triangles, in our DFT code (8 atoms): 132 s on 32 vCPUs (AMD EPYC).", "PBEsol Fermi sheets at 295 K, for the sum over their triangles, in our DFT code (8 atoms): 337 s on 16 vCPUs (Intel Xeon).", "LAK Fermi sheets at 295 K, for the sum over their triangles, in our DFT code (8 atoms): 418 s on 16 vCPUs (Intel Xeon).", "HSE06 Fermi sheets at 295 K, for the sum over their triangles, in our DFT code (8 atoms): 436 s on 16 vCPUs (Intel Xeon).", "r²SCAN with spin–orbit coupling Fermi sheets at 295 K, for the sum over their triangles, in our DFT code, in which at least one calculation stopped for want of memory, 2 runs: 54 to 81 s each on 16 vCPUs (Intel Xeon).", "r²SCAN with spin–orbit coupling Fermi sheets at 295 K, for the sum over their triangles, in our DFT code, 2 runs (8 atoms): 142 to 492 s each on 32 vCPUs (AMD EPYC)."]}